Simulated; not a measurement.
{"formula": "Y2Mg6Zr", "space_group": "P6/mmm", "property": "Bader charges", "method": {"name": "r²SCAN, with Bader's analysis of the density", "program": "our DFT code", "known_error": "In our tests on over 100 crystals, our DFT code's and VASP's mean charges of an element differed by 0.01 e in the median, and by about 0.3 e at most, in perchlorates, where our DFT code's match a calculation with all the electrons."}, "notes": ["A Bader charge is not an oxidation state: in a salt it's usually smaller, and in an alloy it also counts how the atoms share the space.", "Our own script averages the atoms' charges, and gives any maximum of the density on a bond between two like atoms of a non-metal or metalloid to those atoms.", "Electrons between the atoms, as in an electride, count as an atom's unless the density has a maximum there."], "caution": "Some of these results are doubtful; see the notes after them.", "values": {"mean_charges_e": {"Y": 0.42, "Mg": null, "Zr": -3.7}, "mean_basin_volumes_Å3": {"Y": 27.7, "Mg": 16.3, "Zr": 63.5}, "electrons_outside_the_atoms_per_formula_unit": null}, "structure": {"cell": {"a": 8.877, "c": 3.276}, "sites": [["Y", "2c", "1/3", "2/3", 0], ["Mg", "6k", 0.3253, 0, 0.5], ["Zr", "1a", 0, 0, 0]], "relaxed_in": "r²SCAN", "starting_structure": "a calculated one from the Alexandria database"}, "ground_state": {"method": "r²SCAN", "program": "our DFT code", "energy_above_hull_meV_per_atom": 81, "magnetic_order": "ferromagnetic"}, "notes_on_the_results": {"notes": ["The density has maxima away from the nuclei, whose 0.67 electrons per formula unit belong to no atom.", "Some are so faint that a small change of the density could remove them. Mg has +0.59 e with them and about +0.48 without, so its charge is not settled.", "The basins leave out 3% of the cell, where the density is under 0.001 electrons per bohr³ or belongs to no atom.", "The remaining notes are on the crystal's structure and ground state.", "DFT often gives a metal weak moments that the real one lacks, so this one's may not be real."]}, "run_times": {"this_property": ["Our DFT code, r²SCAN single point with Bader charges (9 atoms, 540 k-points, spin-polarised): 2.9 min on 4 vCPUs (AMD EPYC)."]}}